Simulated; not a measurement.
{"formula": "Ba2YCr3O7", "space_group": "Pmmm", "property": "electric field gradients and quadrupole couplings", "method": {"name": "r²SCAN+U (U = 1 eV on Cr)", "program": "dft", "known_error": "In our tests on 74 crystals, none a known magnet or with a U, 83 quadrupole couplings lay typically 10% from the measured ones, but small ones can be far off, and in four salts with nearly degenerate d orbitals Fe's Mössbauer splittings were mostly 1.6 to 3 times too large."}, "notes": ["The gradients are for atoms at rest. Vzz is the tensor's principal value of largest size. A coupling is the size of eQVzz/h, for the isotope's tabulated quadrupole moment Q (Stone, IAEA, INDC(NDS)-0833, 2021). A site's number counts its element's sites in the structure's order.", "The gradients are those of the magnetic state, whose order, uneven filling of the orbitals or slight distortion can give a site a gradient or an asymmetry that the structure's symmetry forbids. Where it makes a site's atoms differ, the largest is given. An NQR line leaves out the hyperfine field of that order, which would split it.", "The remaining notes are on the crystal's structure and ground state.", "In our tests on oxides, the gap in r²SCAN with a U missed measured ones by 0.5 eV on average, and was about as often too wide as too narrow.", "r²SCAN+U can choose the wrong magnetic order, or give one to a crystal that really has none."], "caution": "Some of these results are doubtful; see the notes after them.", "structure": {"cell": {"a": 3.884, "b": 3.96, "c": 11.391}, "sites": [["Ba", "2q", 0, 0, 0.3191], ["Y", "1a", 0, 0, 0], ["Cr", "1h", 0.5, 0.5, 0.5], ["Cr", "2t", 0.5, 0.5, 0.1471], ["O", "1d", 0.5, 0, 0.5], ["O", "2r", 0, 0.5, 0.1246], ["O", "2s", 0.5, 0, 0.125], ["O", "2t", 0.5, 0.5, 0.3233]], "relaxed_in": "r²SCAN+U (U = 1 eV on Cr)", "starting_structure": "a calculated one from the Materials Project"}, "values": {"sites": {"Ba": {"Vzz_1e21_V_per_m2": -11.2, "asymmetry": 0.72, "isotope": "137Ba", "quadrupole_coupling_size_MHz": 63.9, "highest_NQR_line_MHz": 34.6}, "Y": {"Vzz_1e21_V_per_m2": -1.61, "asymmetry": 0.15}, "Cr1": {"Vzz_1e21_V_per_m2": 9.66, "asymmetry": 0.27, "isotope": "53Cr", "quadrupole_coupling_size_MHz": 35.0, "highest_NQR_line_MHz": 17.7}, "Cr2": {"Vzz_1e21_V_per_m2": -2.5, "asymmetry": 0.96, "isotope": "53Cr", "quadrupole_coupling_size_MHz": 9.08, "highest_NQR_line_MHz": 5.19}, "O1": {"Vzz_1e21_V_per_m2": -6.05, "asymmetry": 0.59, "Vzz_axis": "along c", "isotope": "17O", "quadrupole_coupling_size_MHz": 3.75, "highest_NQR_line_MHz": 1.06}, "O2": {"Vzz_1e21_V_per_m2": 4.19, "asymmetry": 0.29, "Vzz_axis": "along a (towards a neighbouring Cr)", "isotope": "17O", "quadrupole_coupling_size_MHz": 2.59, "highest_NQR_line_MHz": 0.765}, "O3": {"Vzz_1e21_V_per_m2": 4.89, "asymmetry": 0.24, "Vzz_axis": "along b (towards a neighbouring Cr)", "isotope": "17O", "quadrupole_coupling_size_MHz": 3.03, "highest_NQR_line_MHz": 0.898}, "O4": {"Vzz_1e21_V_per_m2": 6.73, "asymmetry": 0.53, "Vzz_axis": "along c (towards a neighbouring Cr)", "isotope": "17O", "quadrupole_coupling_size_MHz": 4.17, "highest_NQR_line_MHz": 1.19}}}, "ground_state": {"method": "r²SCAN+U", "program": "dft", "energy_above_hull_meV_per_atom": 54, "magnetic_order": "antiferromagnetic"}, "notes_on_the_results": {"notes": ["By Löwdin's projections, O1's p orbital along the axis of Vzz holds 1.75 electrons, and the two across it 1.64 each on average; O3's p orbital along the axis of Vzz holds 1.61 electrons, and the two across it 1.72 each on average; O4's p orbital along the axis of Vzz holds 1.59 electrons, and the two across it 1.72 each on average. These counts move charge from anions to cations, so they compare only between sites with like neighbours, and to about 0.03 electron. In our tests an imbalance of under 0.2 electron followed the gradient poorly.", "Where the asymmetry is near 1, Vzz's sign and axis say little.", "The remaining notes are on the crystal's structure and ground state.", "The lowest calculated mixture of competing phases rests on the fitted energy of Cr, with which that metal's compounds are usually off by 0.1 eV for each of its atoms, and seldom by over 0.3. Alloys and other metal-rich compounds of Cr are left out in r²SCAN+U, and one of them might lower the mixture.", "The electrons with a U may settle in several states, and this is the lowest that a search found in this cell."]}, "run_times": {"this_property": ["r²SCAN+U single point with electric field gradients (26 atoms, 144 k-points, spin-polarised): 45 s on 16 vCPUs (AMD EPYC).", "r²SCAN+U single point (26 atoms, 144 k-points, spin-polarised): 54 s on 16 vCPUs (AMD EPYC).", "Together these used 26 vCPU-minutes."]}}